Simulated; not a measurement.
{"formula": "ScTi2N3", "space_group": "Immm", "property": "surface energy and work function", "of": {"face": "(0 1 1)", "termination": "half a plane of Sc, with N at 0.68 Å beneath it as cut"}, "method": {"name": "r²SCAN on a slab", "program": "dft", "known_error": "In our r²SCAN tests, work functions were 0.2 eV too low on average and up to 0.7 (37 faces of 16 crystals), and five elements' mean surface energies within 21% of measurement; compounds' are untested."}, "notes": ["Those differ slightly, which adds to the error of any difference between the runs, and can by itself fail a check.", "The surface stress is rough: in our test on one face of a metal, it went from 0.8 to 1.9 N/m with the mesh and the thickness.", "The cut leaves half of one plane on each side, and a face that ends in a whole plane can have very different values.", "The cut breaks 32.5 Sc–Ti (3.05 to 3.06 Å), 19.5 Sc–N (2.16 to 2.19 Å), 13.0 Ti–N (2.16 Å), 13.0 Ti–Ti (3.06 Å) and 6.5 Sc–Sc (3.04 Å) bonds per nm², for the two new faces together.", "The slab is bare and stoichiometric. A learned potential (PET-OMat) chose its cut and starting positions, from which r²SCAN relaxed it. A reconstruction may have been missed, and no other thickness was tried."], "structure": {"cell": {"a": 3.044, "b": 4.321, "c": 9.139}, "sites": [["Sc", "2a", 0, 0, 0], ["Ti", "4i", 0, 0, 0.3344], ["N", "2d", 0.5, 0, 0.5], ["N", "4j", 0.5, 0, 0.1728]], "relaxed_in": "r²SCAN", "starting_structure": "a calculated one from the Alexandria database", "slab": {"atoms": 48, "thickness_A": 15.6, "surface_cell": {"a": 5.28, "b": 6.09, "gamma": 106.8}}}, "values": {"surface_energy_J_per_m2": 2.54, "work_function_eV": 2.15, "tensile_surface_stress_averaged_over_directions_N_per_m": 1.6, "outer_atoms_move_out_from_slab_middle_A": {"Sc": -0.07}}, "ground_state": {"method": "r²SCAN", "program": "dft", "energy_above_hull_meV_per_atom": 18, "magnetic_order": "none"}, "notes_on_the_results": {"notes": ["Another cut of this face gives 2.6 J/m², as the mean of its two sides."]}, "run_times": {"this_property": ["The learned potential PET-OMat, first guess at the structure, which DFT may not use (6 atoms): 7 s on 4 vCPUs (AMD EPYC).", "The learned potential PET-OMat, screening and relaxations of candidate slabs, 3 runs (at most 112 atoms): from 33 s (1 face) to 89 s (14 faces) on 16 vCPUs, summing to 3.1 min.", "r²SCAN relaxation in a fixed cell (30 atoms, 48 k-points, cell with vacuum, 6 steps): 55 s on 4 vCPUs (Intel Xeon 6975P-C).", "r²SCAN single point, 2 runs: 28 s (6 atoms, 3,240 k-points) and 86 s (30 atoms, 108 k-points, cell with vacuum) on 4 vCPUs (Intel Xeon).", "r²SCAN relaxation in a fixed cell, 3 runs (cell with vacuum): from 35 s (36 atoms, 54 k-points, 5 steps) to 65 s (48 atoms, 42 k-points, 6 steps) on 16 vCPUs (AMD EPYC), summing to 2.8 min.", "r²SCAN single point, 4 runs: from 25 s (12 atoms, 1,755 k-points) to 59 s (24 atoms, 198 k-points, cell with vacuum) on 16 vCPUs (AMD EPYC), summing to 2.4 min.", "r²SCAN single point (6 atoms, 3,366 k-points): 60 s on 4 vCPUs (AMD EPYC).", "r²SCAN single point (48 atoms, 99 k-points, cell with vacuum): 2.2 min on 16 vCPUs (AMD EPYC).", "Together these used 3.1 vCPU-hours.", "These runs were for 4 cuts of its faces together."]}}